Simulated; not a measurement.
{"formula": "Rb2RuBrCl5", "space_group": "I4mm", "property": "band gap", "method": {"name": "HSE06, without phonons or spin–orbit coupling", "program": "dft", "known_error": "In our one test on a magnet of a 4d or 5d metal HSE06's gap was about 2 eV wider than the measured one, and in 44 magnetic insulators of 3d metals it missed by 0.7 eV on average."}, "notes": ["Whether the gap is direct is judged in the zone of the magnetic cell, which is 4 times as large as the crystal's primitive cell and folds its bands.", "The remaining notes are on the crystal's structure and ground state.", "r²SCAN+rVV10 can choose the wrong magnetic order, or give one to a crystal that really has none."], "caution": "The crystal's structure or ground state is in some doubt; see the notes after the results.", "values": {"band_gap_eV": 1.68, "gap_type": "indirect", "least_direct_gap_eV": 1.74}, "structure": {"cell": {"a": 6.973, "c": 10.018}, "sites": [["Rb", "4b", 0, 0.5, 0], ["Ru", "2a", 0, 0, 0.2505], ["Br", "2a", 0, 0, 0.0022], ["Cl", "2a", 0, 0, 0.4863], ["Cl", "8c", 0.2365, 0.2365, 0.2498]], "relaxed_in": "r²SCAN+rVV10", "starting_structure": "a calculated one from the Alexandria database"}, "ground_state": {"method": "r²SCAN+rVV10", "program": "dft", "energy_above_hull_meV_per_atom": 3, "band_gap_eV": 0.35, "magnetic_order": "antiferromagnetic"}, "notes_on_the_results": {"notes": ["The remaining notes are on the crystal's structure and ground state.", "In its magnetic order, a distortion strains the crystal by up to 0.2%, which is averaged out in the structure that is given.", "The ground state leaves out spin–orbit coupling, which is strong on Ru, and can change or remove the moments, and with them the order and any gap."]}, "run_times": {"this_property": ["HSE06 single point with band energies (36 atoms, 6 k-points, bands at 7 k-points, spin-polarised): 4.2 min on 32 vCPUs (Intel Xeon)."]}}